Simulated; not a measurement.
{"material": "Hf0.5Zr0.5O2, as a (111) film at -3% biaxial strain", "series": ["Hf0.5Zr0.5O2, in a cell of 32 formula units, as a film at -3% strain: the film's plane changes", "Hf0.5Zr0.5O2, in a cell of 32 formula units, as a (111) film: the strain changes", "Fluorite oxides, in a cell of 32 formula units, as a (111) film at -3% strain: the host changes"], "method": "Plane-wave PAW DFT in our DFT code, with static nuclei, in a neutral periodic cell of 32 formula units, Hf16Zr16O64. Structures were searched with the learned potential PET-MAD, which also proposed the steps, and relaxed on r²SCAN+rVV10's forces at the k-point (¼, ¼, ¼). Values in r²SCAN, PBEsol and LDA are each relaxed again in that functional, on its own lattice, and HSE06's are single points on the r²SCAN+rVV10 structures. Energies, gaps and charges are taken on four k-points that include Γ, after a search for lower electronic states, which also tries spin in the main method, and in the others if the gap is narrow. A gap is between the last filled and the first empty level there, a defect's included. The smooth cutoff is centred at 570 eV, or 510 eV in HSE06. The film is a bulk cell with no surfaces, whose plane is held at this strain from the same composition's stress-free polar phase (positive is tensile). It can stretch and shear out of that plane. The polar phase's long axis is a, its polar and spacer layers alternate along b, and its polar axis is c. Space groups are those of the pure oxides. Each phase was tested for a plateau by relaxing its atoms further, towards 0.001 eV/Å, and then its cell if they moved, and any fall of over 0.5 meV per formula unit was kept. The cations are in one fixed quasi-random arrangement. Coordinations are Hoppe's effective ones, with their weighted bond lengths. Each rival phase is clamped to the same plane, in the lowest of the orientations that fit it best. The polar phase has the film's named orientation, and is listed again in its own lowest one, which is the fair match for its rivals. Lattices are in the first one's axes. The other methods keep the main one's orientations, which needn't be their lowest, as the functionals differ in how far they favour a denser one. A phase that wasn't found may last in an orientation that fits less well. Two cells' levels are lined up by the mean electrostatic potential at their O atoms. There is no vibrational, surface or interface energy.", "known_errors": ["The checks against measurements give mean differences, for r²SCAN+rVV10 unless another method is named. Our marks were set beforehand. A value's is in brackets, and changes between compositions or stresses have to be within 50% of their size, with 80% going the right way.", "The polar phase's lattice constants, against measured ones of HfO2 with Ce, Y or Zr and of ZrO2: 0.6% off on 16 values (mark 1%). This met our marks.", "The HSE06 gap, against a film of Hf0.5Zr0.5O2: 6% too high on 1 value (mark 10%). This met our marks.", "The tetragonal phase's energy over the monoclinic's at 0 K, against the heats of that change in hot HfO2 and ZrO2: 28% too high on 2 values (mark 30%); the change is 98% off. This missed our marks.", "Whether the dopants with which one lab found a high remanent polarisation (Y, La, Sr, Ba, Nd, Sm and Er) favour polar over monoclinic HfO2, at 6.25%, more than those with a low one (Al, Ga, In, Mg, Co and Ni): 42 of 42 pairs go the right way. This met our marks. The order within either group wasn't tested.", "Which way HfO2's phases move with more Y, Sr, Ba, Mg or Ce, against experiment: 5 of 6 go the right way. This met our marks. The wrong one is Mg's.", "Other dopants weren't checked, nor the effects of vacancies or strain.", "VASP's r²SCAN+rVV10 differs by 6% on 23 energies (of 36 meV per formula unit on average).", "In undoped crystals, on 33 energies (of 47 meV per formula unit on average), the differences from the RPA are 6% for r²SCAN+rVV10, 33% for r²SCAN, 13% for PBEsol, 35% for LDA and 50% for HSE06.", "A doped cell's stress-free phases are searched twice, the second time harder. So a lower form may remain.", "Another quasi-random arrangement of the dopants changed 84 energies between phases by 24% on average, and 28 meV per formula unit at most."], "doubts": ["Some of these results are doubtful; see the notes after them."], "energy_over_the_polar_phase_meV_per_formula_unit": {"antipolar orthorhombic (Pbca)": {"r²SCAN+rVV10": -26.4, "r²SCAN": -22.8, "PBEsol": -22.5, "LDA": -24.2, "HSE06": -20.9, "methods_agree_on_the_sign": "yes"}, "tetragonal (P4₂/nmc)": {"r²SCAN+rVV10": -19.6, "r²SCAN": -33.0, "PBEsol": -30.9, "LDA": -17.6, "HSE06": -49.5, "methods_agree_on_the_sign": "yes"}, "best-oriented polar": {"r²SCAN+rVV10": -0.8, "r²SCAN": -0.8, "PBEsol": -0.7, "LDA": -0.7, "HSE06": -0.9, "methods_agree_on_the_sign": "too close to tell"}}, "lowest_of_these": {"r²SCAN+rVV10": "antipolar", "r²SCAN": "tetragonal", "PBEsol": "tetragonal", "LDA": "antipolar", "HSE06": "tetragonal"}, "changes": {"from": "Hf0.5Zr0.5O2, as a (111) film at 0% biaxial strain", "the antipolar orthorhombic (Pbca) phase's energy over that of the polar phase in the film's named orientation, in meV per formula unit": {"r²SCAN+rVV10": -10.3, "r²SCAN": -10.5, "PBEsol": -9.1, "LDA": -8.9, "HSE06": -10.6, "methods_agree_on_the_sign": "yes"}, "the tetragonal (P4₂/nmc) phase's energy over that of the polar phase in the film's named orientation, in meV per formula unit": {"r²SCAN+rVV10": -74.1, "r²SCAN": -89.8, "PBEsol": -82.2, "LDA": -58.5, "HSE06": -104.2, "methods_agree_on_the_sign": "yes"}, "the best-oriented polar phase's energy over that of the polar phase in the film's named orientation, in meV per formula unit": {"r²SCAN+rVV10": -0.8, "r²SCAN": -0.8, "PBEsol": -0.7, "LDA": -0.7, "HSE06": -0.9, "methods_agree_on_the_sign": "too close to tell"}, "the polar phase's gap, in eV": {"r²SCAN+rVV10": 0.0, "r²SCAN": -0.01, "PBEsol": -0.01, "LDA": -0.03, "HSE06": 0.0, "methods_agree_on_the_sign": "too close to tell"}, "the polar phase's last filled and first empty levels, in eV": {"HSE06": [0.01, 0.01]}}, "phases": {"polar orthorhombic (Pca2₁)": {"search": "PET-MAD relaxed 1 start, of which 1 kept this phase, and r²SCAN+rVV10 refined 1.", "r²SCAN+rVV10": {"a_b_c_A": [5.178, 4.99, 5.016], "angles_deg": [87.7, 87.9, 87.9], "volume_per_cation_site_A3": 32.33, "by_element": {"Hf": {"coordination": 6.7, "bond_A": 2.11, "bader_charge_e": 2.72}, "Zr": {"coordination": 6.8, "bond_A": 2.123, "bader_charge_e": 2.69}, "O": {"coordination": 3.4, "bond_A": 2.115, "bader_charge_e": -1.35}}, "mean_anion_shifts_from_fluorite_A": {"tetragonal_along_a": 0.348, "polar_along_c": 0.305, "antipolar_along_c": 0.298}, "mean_stress_in_the_plane_GPa": -13.9}, "r²SCAN": {"a_b_c_A": [5.193, 5.002, 5.033], "angles_deg": [87.6, 87.9, 87.9]}, "PBEsol": {"a_b_c_A": [5.171, 4.985, 5.011], "angles_deg": [87.6, 87.9, 87.9]}, "LDA": {"a_b_c_A": [5.127, 4.948, 4.967], "angles_deg": [87.7, 87.9, 87.9]}, "gap_eV": {"r²SCAN+rVV10": 4.58, "r²SCAN": 4.57, "PBEsol": 4.02, "LDA": 4.03, "HSE06": 5.72}}, "monoclinic (P2₁/c)": {"search": "PET-MAD relaxed 2 starts, of which 0 kept this phase, and r²SCAN+rVV10 refined 1.", "not_found": "In r²SCAN+rVV10 it distorted past our own limits for counting it as that phase. It ended 0.26 Å rms from the pure monoclinic phase, with 0 atoms over 0.7 Å from its sites, and 49% of the way to the tetragonal phase. That end lies at -17.1 meV per formula unit from the polar phase."}, "antipolar orthorhombic (Pbca)": {"search": "PET-MAD relaxed 2 starts, of which 2 kept this phase, and r²SCAN+rVV10 refined 2.", "r²SCAN+rVV10": {"a_b_c_A": [5.18, 4.966, 5.012], "angles_deg": [88.0, 87.9, 88.2], "volume_per_cation_site_A3": 32.17, "by_element": {"Hf": {"coordination": 6.8, "bond_A": 2.114, "bader_charge_e": 2.72}, "Zr": {"coordination": 6.8, "bond_A": 2.125, "bader_charge_e": 2.69}, "O": {"coordination": 3.4, "bond_A": 2.117, "bader_charge_e": -1.35}}, "mean_stress_in_the_plane_GPa": -13.2}, "r²SCAN": {"a_b_c_A": [5.192, 4.978, 5.028], "angles_deg": [87.9, 87.9, 88.2]}, "PBEsol": {"a_b_c_A": [5.173, 4.961, 5.007], "angles_deg": [87.9, 87.9, 88.1]}, "LDA": {"a_b_c_A": [5.132, 4.923, 4.963], "angles_deg": [88.0, 87.9, 88.1]}, "gap_eV": {"r²SCAN+rVV10": 4.56, "r²SCAN": 4.55, "PBEsol": 3.98, "LDA": 4.0, "HSE06": 5.7}, "last_filled_and_first_empty_levels'_shifts_from_the_polar_phase_eV": {"HSE06": [-0.11, -0.13]}}, "tetragonal (P4₂/nmc)": {"search": "PET-MAD relaxed 3 starts, of which 3 kept this phase, and r²SCAN+rVV10 refined 1.", "r²SCAN+rVV10": {"a_b_c_A": [5.139, 5.121, 5.355], "angles_deg": [82.8, 84.8, 87.0], "volume_per_cation_site_A3": 34.77, "by_element": {"Hf": {"coordination": 6.1, "bond_A": 2.114, "bader_charge_e": 2.72}, "Zr": {"coordination": 6.1, "bond_A": 2.124, "bader_charge_e": 2.68}, "O": {"coordination": 3.1, "bond_A": 2.122, "bader_charge_e": -1.35}}, "mean_stress_in_the_plane_GPa": 2.7}, "r²SCAN": {"a_b_c_A": [5.16, 5.145, 5.409], "angles_deg": [82.3, 84.3, 86.8]}, "PBEsol": {"a_b_c_A": [5.145, 5.127, 5.376], "angles_deg": [82.4, 84.3, 86.7]}, "LDA": {"a_b_c_A": [5.089, 5.066, 5.262], "angles_deg": [83.3, 85.2, 87.1]}, "gap_eV": {"r²SCAN+rVV10": 4.98, "r²SCAN": 4.99, "PBEsol": 4.42, "LDA": 4.36, "HSE06": 6.11}, "last_filled_and_first_empty_levels'_shifts_from_the_polar_phase_eV": {"HSE06": [-0.26, 0.13]}}, "non-polar orthorhombic (Pbcn)": {"search": "PET-MAD relaxed 2 starts, of which 0 kept this phase, and r²SCAN+rVV10 refined 1.", "not_found": "In r²SCAN+rVV10 it relaxed to a structure nearer to the monoclinic phase. It ended 0.26 Å rms from the pure monoclinic phase, with 0 atoms over 0.7 Å from its sites, and 50% of the way to the tetragonal phase. That end lies at -17.1 meV per formula unit from the polar phase."}, "best-oriented polar": {"search": "PET-MAD relaxed 3 starts, of which 3 kept this phase, and r²SCAN+rVV10 refined 2.", "r²SCAN+rVV10": {"a_b_c_A": [5.178, 5.01, 4.997], "angles_deg": [87.6, 88.1, 87.7], "volume_per_cation_site_A3": 32.34, "by_element": {"Hf": {"coordination": 6.7, "bond_A": 2.11, "bader_charge_e": 2.72}, "Zr": {"coordination": 6.8, "bond_A": 2.123, "bader_charge_e": 2.69}, "O": {"coordination": 3.4, "bond_A": 2.115, "bader_charge_e": -1.35}}, "mean_stress_in_the_plane_GPa": -13.7}, "r²SCAN": {"a_b_c_A": [5.193, 5.026, 5.01], "angles_deg": [87.6, 88.1, 87.7]}, "PBEsol": {"a_b_c_A": [5.171, 5.005, 4.992], "angles_deg": [87.6, 88.1, 87.7]}, "LDA": {"a_b_c_A": [5.127, 4.963, 4.953], "angles_deg": [87.6, 88.0, 87.7]}, "gap_eV": {"r²SCAN+rVV10": 4.59, "r²SCAN": 4.58, "PBEsol": 4.02, "LDA": 4.04, "HSE06": 5.72}, "last_filled_and_first_empty_levels'_shifts_from_the_polar_phase_eV": {"HSE06": [0.0, 0.0]}}}, "r²SCAN+rVV10_structure_of_the_polar_phase": {"cell_A": [[10.352, 0.2, 0.206], [0.166, 9.977, 0.206], [0.166, 0.2, 10.028]], "fractional_positions": {"Hf": "0.0150 0.0071 0.0009; 0.0151 0.0078 0.5008; 0.9830 0.2412 0.7478; 0.0151 0.5073 0.5014; 0.9838 0.7418 0.2489; 0.2669 0.2406 0.4999; 0.2667 0.7396 0.4993; 0.4836 0.2423 0.2489; 0.4838 0.2422 0.7487; 0.5153 0.5072 0.0010; 0.5151 0.5069 0.5009; 0.4836 0.7412 0.2485; 0.7344 0.0121 0.7513; 0.7665 0.2391 0.9990; 0.7666 0.2398 0.5001; 0.7669 0.7405 0.0006", "Zr": "0.9838 0.2419 0.2484; 0.0134 0.5065 0.0005; 0.9833 0.7429 0.7482; 0.2351 0.0105 0.2514; 0.2347 0.0116 0.7504; 0.2667 0.2403 0.9993; 0.2354 0.5111 0.2515; 0.2350 0.5107 0.7505; 0.2658 0.7397 0.9993; 0.5149 0.0066 0.0011; 0.5143 0.0073 0.5007; 0.4841 0.7418 0.7480; 0.7351 0.0112 0.2509; 0.7348 0.5106 0.2511; 0.7350 0.5102 0.7514; 0.7668 0.7404 0.4993", "O": "0.1296 0.1454 0.1239; 0.1187 0.1489 0.3766; 0.1291 0.1480 0.6235; 0.1171 0.1488 0.8753; 0.0651 0.4148 0.1879; 0.1851 0.4138 0.4361; 0.0639 0.4146 0.6875; 0.1857 0.4142 0.9355; 0.1292 0.6469 0.1253; 0.1185 0.6497 0.3765; 0.1300 0.6467 0.6234; 0.1181 0.6485 0.8757; 0.0648 0.9142 0.1867; 0.1857 0.9138 0.4364; 0.0643 0.9163 0.6870; 0.1859 0.9147 0.9350; 0.3824 0.1064 0.1276; 0.3682 0.1061 0.3757; 0.3817 0.1073 0.6268; 0.3690 0.1050 0.8750; 0.3136 0.3379 0.1835; 0.4358 0.3397 0.4339; 0.3130 0.3373 0.6826; 0.4371 0.3394 0.9333; 0.3826 0.6057 0.1267; 0.3689 0.6049 0.3757; 0.3815 0.6057 0.6256; 0.3690 0.6035 0.8756; 0.3140 0.8376 0.1839; 0.4365 0.8382 0.4339; 0.3126 0.8381 0.6815; 0.4364 0.8384 0.9346; 0.6297 0.1481 0.1245; 0.6187 0.1505 0.3761; 0.6299 0.1477 0.6249; 0.6194 0.1497 0.8755; 0.5644 0.4150 0.1871; 0.6853 0.4133 0.4355; 0.5641 0.4147 0.6868; 0.6853 0.4130 0.9359; 0.6295 0.6474 0.1242; 0.6177 0.6485 0.3759; 0.6298 0.6456 0.6240; 0.6184 0.6486 0.8769; 0.5652 0.9145 0.1887; 0.6863 0.9150 0.4360; 0.5653 0.9163 0.6892; 0.6869 0.9140 0.9348; 0.8815 0.1055 0.1256; 0.8684 0.1048 0.3762; 0.8812 0.1050 0.6266; 0.8683 0.1034 0.8749; 0.8133 0.3384 0.1802; 0.9355 0.3394 0.4357; 0.8124 0.3366 0.6829; 0.9357 0.3378 0.9324; 0.8817 0.6070 0.1273; 0.8698 0.6042 0.3758; 0.8819 0.6054 0.6269; 0.8670 0.6056 0.8763; 0.8129 0.8371 0.1841; 0.9373 0.8397 0.4339; 0.8126 0.8391 0.6838; 0.9369 0.8386 0.9369"}}, "notes_on_the_results": {"doubts": ["The cell that is listed as tetragonal is so only on average. It has distorted with the cell's own period, and only 0% of the Hf and Zr that could have eight bonds keep them. An undistorted tetragonal phase would lie higher."]}, "run_times": ["one phase's search with PET-MAD, and its r²SCAN+rVV10 relaxations in our DFT code, 5 runs (96 atoms): 59 to 85 s each on 4 vCPUs (AMD EPYC).", "tighter r²SCAN+rVV10 relaxations of the phases in our DFT code, 5 runs (96 atoms): 47 to 124 s each on 8 vCPUs (AMD EPYC, Intel Xeon).", "one phase's r²SCAN+rVV10 relaxations in our DFT code as a clamped film, with starts and steps from PET-MAD, 6 runs (96 atoms): 72 to 271 s each on 4 vCPUs (AMD EPYC).", "r²SCAN+rVV10 single points in our DFT code, with a search for lower electronic states and Bader charges (96 atoms): 666 s on 16 vCPUs (AMD EPYC).", "the phases, bands and saddle relaxed again in r²SCAN, in our DFT code, with steps from PET-MAD (96 atoms): 1,256 s on 8 vCPUs (AMD EPYC).", "tighter r²SCAN relaxations of the phases in our DFT code (96 atoms): 360 s on 8 vCPUs (AMD EPYC).", "r²SCAN single points in our DFT code, with a search for lower electronic states (96 atoms): 339 s on 16 vCPUs (AMD EPYC).", "the phases, bands and saddle relaxed again in PBEsol, in our DFT code, with steps from PET-MAD (96 atoms): 1,437 s on 8 vCPUs (AMD EPYC).", "tighter PBEsol relaxations of the phases in our DFT code (96 atoms): 297 s on 8 vCPUs (Intel Xeon).", "PBEsol single points in our DFT code, with a search for lower electronic states (96 atoms): 79 s on 16 vCPUs (AMD EPYC).", "the phases, bands and saddle relaxed again in LDA, in our DFT code, with steps from PET-MAD (96 atoms): 1,597 s on 8 vCPUs (AMD EPYC).", "tighter LDA relaxations of the phases in our DFT code (96 atoms): 190 s on 8 vCPUs (AMD EPYC).", "LDA single points in our DFT code, with a search for lower electronic states (96 atoms): 63 s on 16 vCPUs (AMD EPYC).", "HSE06 single points in our DFT code, with a search for lower electronic states (96 atoms): 58 s on one H200.", "HSE06 single points in our DFT code, with a search for lower electronic states, 2 runs (96 atoms): 51 to 58 s each on one H100."]}